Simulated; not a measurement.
{"formula": "NiGa2O4", "space_group": "R3m", "property": "magnetic ground state among collinear orders", "method": {"name": "r²SCAN+U (U = 2.4 eV on Ni)", "program": "dft", "known_error": "On oxides and halides with a U in our tests, it told rightly whether a magnet has a net moment or is an antiferromagnet in 158 of 184, missed measured ordered moments by 0.3 μB on average, and gave an order to 10 of 11 that really have none. Its competing phases and elements may have used one too. Put on one zero, their energies agreed within 0.13 meV per atom in nine of ten, but about one magnetic run in fifty ended in another state."}, "notes": ["The moments are spins alone, and a site's is that within a sphere whose radius is about 0.4 of its atom's shortest bond.", "A label such as Ni1 counts that element's sites, in the structure's order.", "In our tests on oxides of divalent Mn or Ni, the gap in r²SCAN with a U was mostly too narrow, by up to 1.8 eV."], "caution": "Some of these results are doubtful; see the notes after them.", "values": {"magnetic_order": "antiferromagnetic", "kind_of_order_is_decided_in_this_method": true, "net_moment_μB_per_formula_unit": 0.0, "site_moments_μB": {"Ni1": [1.67, -1.67], "Ni2": [1.65, -1.65], "O4": [0.03, -0.03]}, "list_of_orders": [{"order": "the ground state's order (spins opposed in all of the Ni1–Ni2 pairs at 3.43 Å and none at 5.40 Å)", "energy_meV_per_magnetic_atom": -17.5}, {"order": "spins opposed in all of the Ni1–Ni2 pairs at 3.43 Å and all at 5.40 Å", "energy_meV_per_magnetic_atom": -15.0}, {"order": "spins opposed in 2/3 of the Ni1–Ni2 pairs at 3.43 Å and none at 5.40 Å", "energy_meV_per_magnetic_atom": -13.4}, {"order": "spins opposed in 2/3 of the Ni1–Ni2 pairs at 3.43 Å and all at 5.40 Å", "energy_meV_per_magnetic_atom": -12.8}, {"order": "parallel spins", "energy_meV_per_magnetic_atom": 0}]}, "structure": {"cell": {"a": 5.861, "c": 14.45}, "sites": [["Ni", "3a", 0, 0, 0], ["Ni", "3a", 0, 0, 0.3737], ["Ga", "3a", 0, 0, 0.6184], ["Ga", "9b", 0.1693, 0.8307, 0.83], ["O", "3a", 0, 0, 0.2366], ["O", "3a", 0, 0, 0.7524], ["O", "9b", 0.1551, 0.8449, 0.0893], ["O", "9b", 0.1754, 0.8246, 0.5753]], "relaxed_in": "r²SCAN+U (U = 2.4 eV on Ni)", "starting_structure": "a calculated one from the Alexandria database"}, "ground_state": {"method": "r²SCAN+U", "program": "dft", "energy_above_hull_meV_per_atom": 65}, "notes_on_the_results": {"notes": ["By their coarse meshes of k-points, the list's energies can be several meV off.", "The crystal lies 65 meV per atom above another structure of this formula, one from OQMD in space group P4_122.", "Spins are opposed in all of the Ni1–Ni2 pairs at 3.43 Å.", "This is the lowest state found from nine collinear starts. The list's distances and energies, per Ni, are from rougher runs with fewer k-points, on the structure relaxed from parallel spins. With the two compared states relaxed and with the full k-points, this state lies 18.9 meV per Ni below parallel spins. The list leaves out further states, from −8.5 up.", "The electrons with a U may settle in several states, and this is the lowest that a search found in this cell."]}}